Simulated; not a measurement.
{"series": "Scattering at the faces of TiSi2 (C54), with about 8 O atoms on each nm², laid at random and annealed", "what_changes": "the face", "about": "These values are gathered from the members' own records, and the series may have further members that aren't given here. A pair of members is compared in the methods that have both. The methods disagree on it if two put it in opposite orders, each by more than any stated margin, and it's otherwise too close to tell if one is within that margin. Signs are counted likewise. A percentage is null where the mean size is within the margin. Agreement between methods doesn't show that they're right.", "quantities": [{"quantity": "drift_lost", "methods_and_checks": ["Plane-wave PAW DFT in the DFT code gave the probabilities with which the face reflects each Bloch state at the Fermi level of a half-infinite crystal into each other one. Boltzmann's equation then gave what that costs a current along the face, with the crystal's own band velocities and one mean free path for all states. Nothing is fitted. Structures were relaxed in r²SCAN (with rVV10 under a sheet), in cells about 1 nm wide, but for steps and ordered layers. A learned potential first relaxed any defects and roughness, and annealed or melted any cover that was laid at random, which may have ordered. All methods share those structures. Faces and their endings were chosen by their geometry, and not by their energies. drift_lost is 0 for a face that keeps every electron's velocity along it, and 1 for a diffuse one, and it passes 1 where electrons are turned back. One minus it is the specularity that gives a thick film the same resistivity under Fuchs' boundary condition on this crystal's own Fermi surface. That isn't the one that the free-electron formula would fit, nor the share that keeps its wavevector. The added resistivity times the thickness is for one such face on a film that is much thicker than the mean free path, and doesn't depend on that path. Both are means over the current's directions in the face, unless one is named. A point defect's cross-section is the rise in drift_lost over the flat bare face's, times the area for each defect. The atoms are frozen. Left out are roughness on scales beyond the cell, any conduction by surface states or by a covering layer itself, collisions while an electron lingers at the face, and a thin film's own quantised bands. This method missed its lab check. The main method differed from 14 measured rises in resistivity of thin single-crystal films, of 6 elemental metals, by a factor of 1.8 on average (all too low), with a guessed roughness or cover and the other face diffuse. In the one magnet it was over fourfold too low. It differed from 12 measured effects of covering or roughening a face by a factor of 2.0 on average, and on differences between one metal's covers did hardly better than predicting none. Nearly all of those measurements are from one laboratory. No compound has a firm check. Earlier calculations of scattering at faces missed too. For adsorbates in eight small cells, a cutoff of 570 eV, a thicker slab and a denser self-consistent mesh each moved drift_lost by at most 1.5%, four times the summed k-points by at most 3% (but one bare face's by 7%), and a deeper and finer relaxation by at most 6%. Cells 1.5 times as wide moved it by at most 3% for four rough faces and by +13% for an oxidised one, and raised four lone adsorbates' cross-sections by 0 to 23%. A smearing of 0.2 eV can itself change a face's reflections. Quantum wave packets, in tight-binding models fitted to DFT, were run on wide unrelaxed films 4 to 10 nm thick, with a lifetime of 15 fs. Their rise over the bulk's resistivity was the following multiple of this model's for the same finite film: 1.07 to 1.4 for rough Cu(111) and Cu(100), 1.4 to 1.6 for rough Rh(111), 1.6 to 2.4 for rough Mo(100), 0.8 to 0.9 for flat Cu(111), 1.2 to 1.3 for flat Rh(111), and 1.6 to 1.9 for flat Mo(100). On flat Cu(100) they gave a rise of 2 to 4%, where this model gives under 0.5%."], "members": [{"member": "TiSi2(001)", "note": "In this cell the flat bare face is reconstructed, with its outermost atoms 0.16 Å rms off the crystal's period. It may differ in another cell or when warm.", "r²SCAN": 0.809, "PBEsol": 0.803, "LAK": 0.811}, {"member": "TiSi2(010), ending in Si that lies 0.72 Å above the next layer, of Ti", "note": "In this cell the flat bare face is reconstructed, with 4 of its atoms over 0.8 Å from any of the crystal's sites. It may differ in another cell or when warm.", "r²SCAN": 0.768, "PBEsol": 0.77, "LAK": 0.78}], "agreement": {"margin": 0.02, "all methods": {"on_each_member's_sign": {"agree": 2, "disagree": 0}, "on_each_pair's_order": {"agree": 1, "disagree": 0}}, "PBEsol against r²SCAN": {"on_each_member's_sign": {"agree": 2, "disagree": 0}, "on_each_pair's_order": {"agree": 1, "disagree": 0}, "mean_difference": -0.002, "mean_absolute_difference_as_percent_of_the_mean_size": 0.5, "mean_absolute_difference_in_changes_between_members_as_percent_of_their_mean_size": 19.5}, "LAK against r²SCAN": {"on_each_member's_sign": {"agree": 2, "disagree": 0}, "on_each_pair's_order": {"agree": 1, "disagree": 0}, "mean_difference": 0.007, "mean_absolute_difference_as_percent_of_the_mean_size": 0.9, "mean_absolute_difference_in_changes_between_members_as_percent_of_their_mean_size": 24.4}}}, {"quantity": "one face's added resistivity times the film's thickness, in µΩ cm nm", "methods_and_checks": ["Plane-wave PAW DFT in the DFT code gave the probabilities with which the face reflects each Bloch state at the Fermi level of a half-infinite crystal into each other one. Boltzmann's equation then gave what that costs a current along the face, with the crystal's own band velocities and one mean free path for all states. Nothing is fitted. Structures were relaxed in r²SCAN (with rVV10 under a sheet), in cells about 1 nm wide, but for steps and ordered layers. A learned potential first relaxed any defects and roughness, and annealed or melted any cover that was laid at random, which may have ordered. All methods share those structures. Faces and their endings were chosen by their geometry, and not by their energies. drift_lost is 0 for a face that keeps every electron's velocity along it, and 1 for a diffuse one, and it passes 1 where electrons are turned back. One minus it is the specularity that gives a thick film the same resistivity under Fuchs' boundary condition on this crystal's own Fermi surface. That isn't the one that the free-electron formula would fit, nor the share that keeps its wavevector. The added resistivity times the thickness is for one such face on a film that is much thicker than the mean free path, and doesn't depend on that path. Both are means over the current's directions in the face, unless one is named. A point defect's cross-section is the rise in drift_lost over the flat bare face's, times the area for each defect. The atoms are frozen. Left out are roughness on scales beyond the cell, any conduction by surface states or by a covering layer itself, collisions while an electron lingers at the face, and a thin film's own quantised bands. This method missed its lab check. The main method differed from 14 measured rises in resistivity of thin single-crystal films, of 6 elemental metals, by a factor of 1.8 on average (all too low), with a guessed roughness or cover and the other face diffuse. In the one magnet it was over fourfold too low. It differed from 12 measured effects of covering or roughening a face by a factor of 2.0 on average, and on differences between one metal's covers did hardly better than predicting none. Nearly all of those measurements are from one laboratory. No compound has a firm check. Earlier calculations of scattering at faces missed too. For adsorbates in eight small cells, a cutoff of 570 eV, a thicker slab and a denser self-consistent mesh each moved drift_lost by at most 1.5%, four times the summed k-points by at most 3% (but one bare face's by 7%), and a deeper and finer relaxation by at most 6%. Cells 1.5 times as wide moved it by at most 3% for four rough faces and by +13% for an oxidised one, and raised four lone adsorbates' cross-sections by 0 to 23%. A smearing of 0.2 eV can itself change a face's reflections. Quantum wave packets, in tight-binding models fitted to DFT, were run on wide unrelaxed films 4 to 10 nm thick, with a lifetime of 15 fs. Their rise over the bulk's resistivity was the following multiple of this model's for the same finite film: 1.07 to 1.4 for rough Cu(111) and Cu(100), 1.4 to 1.6 for rough Rh(111), 1.6 to 2.4 for rough Mo(100), 0.8 to 0.9 for flat Cu(111), 1.2 to 1.3 for flat Rh(111), and 1.6 to 1.9 for flat Mo(100). On flat Cu(100) they gave a rise of 2 to 4%, where this model gives under 0.5%."], "members": [{"member": "TiSi2(001)", "note": "In this cell the flat bare face is reconstructed, with its outermost atoms 0.16 Å rms off the crystal's period. It may differ in another cell or when warm.", "r²SCAN": 13.28, "PBEsol": 13.24, "LAK": 13.28}, {"member": "TiSi2(010), ending in Si that lies 0.72 Å above the next layer, of Ti", "note": "In this cell the flat bare face is reconstructed, with 4 of its atoms over 0.8 Å from any of the crystal's sites. It may differ in another cell or when warm.", "r²SCAN": 14.87, "PBEsol": 14.93, "LAK": 15.1}], "agreement": {"margin": 0.3, "all methods": {"on_each_member's_sign": {"agree": 2, "disagree": 0}, "on_each_pair's_order": {"agree": 1, "disagree": 0}}, "PBEsol against r²SCAN": {"on_each_member's_sign": {"agree": 2, "disagree": 0}, "on_each_pair's_order": {"agree": 1, "disagree": 0}, "mean_difference": 0.01, "mean_absolute_difference_as_percent_of_the_mean_size": 0.4, "mean_absolute_difference_in_changes_between_members_as_percent_of_their_mean_size": 6.3}, "LAK against r²SCAN": {"on_each_member's_sign": {"agree": 2, "disagree": 0}, "on_each_pair's_order": {"agree": 1, "disagree": 0}, "mean_difference": 0.115, "mean_absolute_difference_as_percent_of_the_mean_size": 0.8, "mean_absolute_difference_in_changes_between_members_as_percent_of_their_mean_size": 14.5}}}]}